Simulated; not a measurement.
{"formula": "Sr2PdIn2Sn4", "space_group": "I4/mmm", "property": "relaxed structure and formation energy", "method": {"name": "r²SCAN", "program": "dft", "known_error": "On alloys and other crystals with few anions or none in our tests, it missed measured formation enthalpies by 0.05 eV per atom and volumes by 1.5% on average. Its competing phases and elements may have used any of our builds. Put on one zero, their energies agreed within 0.13 meV per atom in nine of ten, but about one magnetic run in fifty ended in another state."}, "notes": ["A learned potential took the relaxation's first steps, and DFT finished it. No distortion of lower symmetry was looked for, except any that an order of spins or orbitals brings, so the crystal may be unstable against one.", "The values with spin–orbit coupling rest on a further run, with no atom moved. All the others leave it out.", "The hull is built from a list of measured and predicted phases of these elements, in the same method. Most of those were relaxed by a learned potential and then loosely by DFT, which in a few left the potential's cell as it was.", "In our tests the cohesive energies of 22 transition metals missed by 0.4 eV per atom on average, and a compound carries its elements' errors in proportion.", "The states at the Fermi level are averaged over about 0.1 eV.", "Our list of phases has no other structure of this formula, so none was compared.", "r²SCAN puts grey tin, the reference for Sn, about 0.1 eV per atom too far below white tin, the metal (against the real difference in Mehl et al., arXiv:2010.07168). So a metal's formation energy can be about 0.1 eV too high for each Sn atom, as our fit to measured intermetallics also finds, with a wide scatter. That changes its energy above the hull only where elemental Sn is a competing phase."], "values": {"formation_energy_eV_per_atom": -0.458, "energy_above_hull_meV_per_atom": 108, "cohesive_energy_eV_per_atom": 3.29, "band_gap_eV": 0.0, "states_at_fermi_level_per_eV_per_atom": 0.4, "unenhanced_sommerfeld_coefficient_mJ_per_K2_per_mol_of_atoms": 0.95, "density_g_per_cm3": 6.67, "volume_Å3_per_atom": 27.27, "magnetic_order": "none", "formation_energy_with_spin_orbit_eV_per_atom": -0.458, "band_gap_with_spin_orbit_eV": 0.0, "states_at_fermi_level_with_spin_orbit_per_eV_per_atom": 0.4, "dimensions_of_bonding": 3, "is_polar": false, "nearest_neighbours_Å": {"Pd–In": 2.72, "Pd–Sn": 2.74, "Sr–Sn": 3.5}, "neighbours": {"Sr": "8 Sn at 3.50 Å and 4 In at 3.57 Å [cuboctahedron]", "Pd": "2 In at 2.72 Å and 4 Sn at 2.74 Å", "In": "1 Pd at 2.72 Å, 4 Sn at 3.13 Å and 4 Sr at 3.57 Å", "Sn": "1 Pd at 2.74 Å, 2 In at 3.13 Å, 2 Sn at 3.23 Å and 4 Sr at 3.50 Å"}, "lowest_mixture_of_other_formulas": [{"formula": "SrSn2", "space_group": "P6_3mc", "share_of_atoms": 0.667, "formation_energy_eV_per_atom": -0.604, "structure_is_by_analogy": true}, {"formula": "Pd3In7", "space_group": "Im-3m", "share_of_atoms": 0.222, "formation_energy_eV_per_atom": -0.458, "structure_is_from": "the Materials Project"}, {"formula": "Pd2In3", "space_group": "P-3m1", "share_of_atoms": 0.111, "formation_energy_eV_per_atom": -0.556, "structure_is_from": "the Materials Project"}], "energy_above_that_mixture_meV_per_atom": 108}, "structure": {"cell": {"a": 7.106, "c": 9.722}, "sites": [["Sr", "4d", 0, 0.5, 0.25], ["Pd", "2a", 0, 0, 0], ["In", "4e", 0, 0, 0.28], ["Sn", "8h", 0.2726, 0.2726, 0]], "relaxed_in": "r²SCAN", "before_relaxation": {"source": "a calculated one from the Alexandria database", "space_group": "I4/mmm", "cell": {"a": 7.203, "c": 9.626}, "sites": [["Sr", "4d", 0, 0.5, 0.25], ["Pd", "2a", 0, 0, 0], ["In", "4e", 0, 0, 0.283], ["Sn", "8h", 0.2701, 0.2701, 0]]}}, "notes_on_the_results": {"notes": ["The formation energy is relative to fcc Sr (ferromagnetic in r²SCAN, unlike the real metal; the moments lower that metal by about 8 meV per Sr atom), fcc Pd (ferromagnetic in r²SCAN, unlike the real metal; the moments lower that metal by about 10 meV per Pd atom), tetragonal In and grey Sn.", "No moments survive from a start with parallel spins."]}, "run_times": {"relaxation_and_ground_state": ["The learned potential PET-MAD, first guess at the structure, which DFT may not use (9 atoms): 14 s on 4 vCPUs (Intel Xeon).", "r²SCAN single point, 4 runs (9 atoms): from 9 s (5×5×5 k-mesh, light settings) to 17 s (7×7×7 k-mesh) on 4 vCPUs (AMD EPYC), summing to 57 s.", "r²SCAN relaxation (9 atoms, 192 k-points, 5 steps): 9 s on 16 vCPUs (AMD EPYC).", "r²SCAN single point with band energies (9 atoms, 192 k-points, bands at 106 k-points): 13 s on 16 vCPUs (AMD EPYC).", "r²SCAN single point with density of states (9 atoms, 75 k-points, 600-point k-mesh for the density of states): 21 s on 4 vCPUs (AMD EPYC).", "r²SCAN+SOC single point with density of states (9 atoms, 75 k-points, 600-point k-mesh for the density of states): 21 s on 16 vCPUs (AMD EPYC).", "Together these used 18 vCPU-minutes."]}}